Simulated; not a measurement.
{"formula": "MgHgSi2P4", "space_group": "I-4", "property": "large polarons", "method": {"name": "r²SCAN, by Fröhlich's model and Feynman's solution of it, from the band masses, the Born charges and the vibrations at Γ", "program": "dft", "known_error": "In our tests on six simple semiconductors and halides, the electrons' coupling lay within 20% of the value that follows from measurements in five (listed by Devreese, arXiv:cond-mat/0004497) and was half of it in CuCl (whose measured phonon we took from memory), and holes, edges of d or f bands and compounds of Pb, Bi or Po weren't tested."}, "notes": ["Spin–orbit coupling is left out. Where the edge is made of the p, d or f levels of Hg, it can change a mass severalfold, and the other values change with the mass.", "Masses are in electron masses, at the polar phonons' energy from each band edge, and α is the Fröhlich coupling. The model leaves out short-range forces, which can trap a carrier whatever its α.", "Here k is in the reciprocal vectors of the cell that is given.", "The remaining notes are on the crystal's structure and ground state.", "The gap in r²SCAN is typically 20 to 30% too narrow, by our tests."], "values": {"electron_frohlich_coupling": 0.27, "electron_polaron_binding_meV": 10, "electron_polaron_mass_m_e": 0.31, "hole_frohlich_coupling": null, "hole_polaron_binding_meV": null, "hole_polaron_mass_m_e": null, "mean_longitudinal_polar_phonon_meV": 37}, "structure": {"cell": {"a": 5.674, "c": 10.428}, "sites": [["Mg", "2a", 0, 0, 0], ["Hg", "2c", 0, 0.5, 0.25], ["Si", "2b", 0, 0, 0.5], ["Si", "2d", 0, 0.5, 0.75], ["P", "8g", 0.2064, 0.2533, 0.6231]], "relaxed_in": "r²SCAN", "starting_structure": "a calculated one from the Open Quantum Materials Database"}, "ground_state": {"method": "r²SCAN", "program": "dft", "energy_above_hull_meV_per_atom": 0, "magnetic_order": "none"}, "notes_on_the_results": {"notes": ["ε∞ is 9.74 and ε₀ is 12.7, and 1/ε∞ − 1/ε₀, as a mean over directions, is 0.0239. The longitudinal polar modes that screen most lie between 9 and 63 meV. One mean stands for them only roughly.", "Electrons, at a point near k = (0, 0, 0.12): the conductivity mass is 0.30, and α uses ⟨√m⟩² = 0.31. Summed over the polar modes, α is 0.27, and with a mean phonon of 37 meV the length √(ħ/2mω) is 18.3 Å. The polaron is bound by 10.1 meV, and its mass is 0.31. At Γ the conduction bands are within 0.05 eV of this edge, which a parabola with that conductivity mass wouldn't be, so the electrons' values are rough.", "Holes, at Γ: the conductivity mass is 0.45, and α uses ⟨√m⟩² = 0.50. Summed over the polar modes, α is 0.35, and with a mean phonon of 37 meV the length √(ħ/2mω) is 14.4 Å. The polaron is bound by 12.8 meV, and its mass is 0.48. None of these numbers for the holes counts as a value, since in r²SCAN another valley at a point near k = (0.06, 0.62, 0), or a flat stretch of the band, lies within 0.05 eV of their edge, and the model leaves that out."]}, "run_times": {"this_property": ["r²SCAN DFPT Γ-point phonons, permittivity and Born charges with their ground state (8 atoms, 5×5×5 k-mesh, 5×5×5 k-mesh for the density and further k-points of its own for the field's response): 26 s on 16 vCPUs (AMD EPYC).", "r²SCAN single point with band energies, 6 runs (8 atoms, 4×4×4 k-mesh): from 6 s (bands at 24 k-points) to 14 s (bands at 98 k-points) on 4 vCPUs (AMD EPYC), summing to 50 s.", "Together these used 10 vCPU-minutes."]}}